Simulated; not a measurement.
{"formula": "BaSrMg2F8", "space_group": "I-4", "property": "effective masses", "method": {"name": "r²SCAN without spin–orbit coupling or phonons, as the bare bands' conductivity masses, averaged over each edge's carriers at 300 K", "program": "The DFT code and BoltzTraP2 26.3.1", "known_error": "We have no test on bands as narrow as its holes', whose masses depend strongly on the functional, and whose real carriers often hop as small polarons, while in our tests the electrons' masses of 12 semiconductors were 8% off HSE06's."}, "notes": ["A carrier's mass is the harmonic mean over directions.", "The distance to the next band is the least at one k-point, among the states within 0.1 eV of the edge.", "Coordinates of k are in the reciprocal axes of the conventional cell.", "The remaining notes are on the crystal's structure and ground state.", "The gap of a halide in r²SCAN is typically 25 to 35% too narrow, by our tests."], "structure": {"cell": {"a": 5.538, "c": 11.938}, "sites": [["Ba", "2a", 0, 0, 0], ["Sr", "2c", 0, 0.5, 0.25], ["Mg", "2b", 0, 0, 0.5], ["Mg", "2d", 0, 0.5, 0.75], ["F", "8g", 0.1442, 0.2478, 0.4137], ["F", "8g", 0.1668, 0.744, 0.8289]], "relaxed_in": "r²SCAN", "starting_structure": "a calculated one from the Alexandria database"}, "values": {"electron_mass_mₑ": 0.54, "electron_masses_by_direction_mₑ": {"in the ab plane": 0.53, "along c": 0.55}, "electron_density_of_states_mass_mₑ": 0.53, "effective_density_of_conduction_states_at_300_K_per_cm3": 9.8e+18, "conduction_bottom_at": "Γ", "distance_to_the_next_conduction_band_eV": 1.8, "hole_mass_mₑ": 11, "hole_masses_by_direction_mₑ": {"in the ab plane": 9.4, "along c": 16}, "hole_density_of_states_mass_mₑ": 20, "effective_density_of_valence_states_at_300_K_per_cm3": 2.2e+21, "valence_top_at": "near k = (0.12, 0.36, 1)", "distance_to_the_next_valence_band_eV": 0.0}, "ground_state": {"method": "r²SCAN", "program": "dft", "energy_above_hull_meV_per_atom": 88, "magnetic_order": "none"}, "notes_on_the_results": {"notes": ["The valence band comes within 0.02 eV of its top at Γ too."]}, "run_times": {"this_property": ["r²SCAN single point with band energies, 2 runs (12 atoms, 4×4×4 k-mesh): 13 s (bands at 1 k-point) and 18 s (bands at 49 k-points) on 4 vCPUs (AMD EPYC).", "r²SCAN single point with band energies, 4 runs (12 atoms, 4×4×4 k-mesh): from 12 s (bands at 320 k-points) to 18 s (bands at 282 k-points) on 16 vCPUs (AMD EPYC), summing to 61 s.", "BoltzTraP2, band interpolation and Boltzmann transport (12 atoms, 9 bands, 405 irreducible k-points): 10 s on 4 vCPUs (AMD EPYC).", "Together these used 19 vCPU-minutes."]}}